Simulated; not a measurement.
{"formula": "ZnBeS2", "space_group": "P3m1", "property": "band gap", "method": {"name": "HSE06, without phonons or spin–orbit coupling, but for the values that name the coupling", "program": "dft", "known_error": "In our tests on crystals other than halides to which it gave 4 to 6 eV, HSE06 missed 14 measured band gaps by 0.4 eV on average, nearly always too narrow, and 28 edges of absorption by as much, either way."}, "notes": ["HSE06's band edges were sought on its k-mesh, at points where the ground state's bands lie at or near their edges, and where its own levels pointed to a narrower gap. So a place that symmetry doesn't fix is usually taken from those bands, and is only rough.", "Coordinates of k are in the reciprocal axes of the conventional cell."], "caution": "The crystal's structure or ground state is in some doubt; see the notes after the results.", "structure": {"cell": {"a": 3.62, "c": 5.992}, "sites": [["Zn", "1a", 0, 0, 0], ["Be", "1b", "1/3", "2/3", 0.4965], ["S", "1a", 0, 0, 0.3864], ["S", "1b", "1/3", "2/3", 0.8468]], "relaxed_in": "r²SCAN", "starting_structure": "a calculated one from the Alexandria database"}, "values": {"band_gap_eV": 4.22, "gap_type": "indirect", "valence_top_at": "Γ", "conduction_bottom_at": "near k = (0.46, 0, 0.37)", "least_direct_gap_eV": 4.45, "least_direct_gap_at": "Γ", "band_gap_with_spin_orbit_eV": 4.2}, "ground_state": {"method": "r²SCAN", "program": "dft", "energy_above_hull_meV_per_atom": 56, "band_gap_eV": 3.58, "magnetic_order": "none"}, "notes_on_the_results": {"notes": ["The gap with spin–orbit coupling is HSE06's, less the 0.02 eV that the coupling takes from the gap in r²SCAN on this structure.", "The remaining notes are on the crystal's structure and ground state.", "Another structure of this formula, one from the Materials Project in space group R3m, lies 5 meV per atom below the crystal."]}, "run_times": {"this_property": ["HSE06 single point with band energies (4 atoms, 100 k-points, bands at 4 k-points): 10 s on 16 vCPUs (AMD EPYC).", "r²SCAN+SOC single point with band energies (4 atoms, 196 k-points, with a search for the band edges over many further k-points): 11 s on 4 vCPUs (AMD EPYC).", "Together these used 3.4 vCPU-minutes.", "Of these, the runs added for a study of the band edges with spin–orbit coupling (methods run: r²SCAN+SOC) used 44 vCPU-seconds.", "A calculation may also rest on runs that weren't added for it."]}}